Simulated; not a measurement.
{"series": "On GaN(0001), with three F for every four top Ga atoms, one Ga atom takes one Me₂amd after another", "what_changes": "their number", "about": "These values are gathered from the members' own records, and the series may have further members that aren't given here. A pair of members is compared in the methods that have both. The methods disagree on it if two put it in opposite orders, each by more than any stated margin, and it's otherwise too close to tell if one is within that margin. Signs are counted likewise. A percentage is null where the mean size is within the margin. Agreement between methods doesn't show that they're right.", "quantities": [{"quantity": "the energy to take up the last ligand from its acid, in eV", "methods_and_checks": ["A model of a step in thermal atomic layer etching. Materials and reagents are varied systematically, so this pair needn't be a known or workable etch. Each value is the energy of its equation's right side less the left, so a large positive one is a very unfavourable step. What isn't in square brackets is a gas. Each gas is the one written molecule, though some would condense or form dimers, as those of Al and Ga do strongly. Plane-wave PAW DFT, with no zero-point terms. Learned potentials proposed the structures, r²SCAN+rVV10 converged them, and any other method is a single point on those. RPBE has no dispersion term, so can put a state that dispersion binds, as it does a large adsorbed molecule, far too high. This sort missed our check against the temperatures at which chlorosilanes and TiCl₄ begin to etch fluoride powders, which tests only an order. Over 17 cases, the energy of an atom's whole removal from one flat face in r²SCAN+rVV10 put 28 of 38 like pairs (74%) in the measured order, where the mark was 75% and chance gives 50%. Those cases rest on seven slabs, and no other ligand or sort of surface was tested. With two or more ligands on the atom, one search alone can miss a far lower form. "], "members": [{"member": "1", "note": "[surface] + H(Me₂amd) → [Ga with 1 Me₂amd] + HF. With 1 Me₂amd, 5 of the surface's own F have gone to new sites, and that state's energy includes this, on which the methods can differ much. Me₂amd is N,N'-dimethylacetamidinate. Its own record lists a doubt.", "r²SCAN+rVV10": -1.99, "HSE06-D3(BJ)": -2.28, "rev-vdW-DF2": -1.79, "RPBE": -0.82, "ωB97M-V": -2.09}, {"member": "2", "note": "[Ga with 1 Me₂amd] + H(Me₂amd) → [Ga with 2 Me₂amd] + HF. With 1 Me₂amd, 5 of the surface's own F have gone to new sites, and that state's energy includes this, on which the methods can differ much. With 2 Me₂amd, the Ga atom has moved 5.2 Å from its site, and is already partly removed, with no bond left to the N of the crystal. Me₂amd is N,N'-dimethylacetamidinate. By a learned potential, the surface with 2 Me₂amd on its Ga atom and 2 F fewer is metastable by about 3.4 eV. Its own record lists a doubt.", "r²SCAN+rVV10": 1.92, "HSE06-D3(BJ)": 1.79, "rev-vdW-DF2": 2.08, "ωB97M-V": 1.86}, {"member": "3", "note": "[Ga with 2 Me₂amd] + H(Me₂amd) → [Ga with 3 Me₂amd] + HF. With 2 Me₂amd, the Ga atom has moved 5.2 Å from its site, and is already partly removed, with no bond left to the N of the crystal. With 3 Me₂amd, the Ga atom has moved 5.4 Å from its site, and is already partly removed, with no bond left to the N of the crystal. Me₂amd is N,N'-dimethylacetamidinate. By a learned potential, the surface with 3 Me₂amd on its Ga atom and 3 F fewer is metastable by about 3.8 eV. Its own record lists a doubt.", "r²SCAN+rVV10": -0.19, "HSE06-D3(BJ)": -0.27, "rev-vdW-DF2": -0.2, "ωB97M-V": -0.3}]}]}